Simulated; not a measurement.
{"formula": "Hg2AuInS4", "space_group": "I-42m", "property": "Bader charges", "method": {"name": "r²SCAN+rVV10, with Bader's analysis of the density", "program": "our DFT code", "known_error": "In our tests on over 100 crystals, our DFT code's and VASP's mean charges of an element differed by 0.01 e in the median, and by about 0.3 e at most, in perchlorates, where our DFT code's match a calculation with all the electrons."}, "notes": ["A Bader charge is not an oxidation state: in a salt it's usually smaller, and in an alloy it also counts how the atoms share the space.", "Our own script averages the atoms' charges, and gives any maximum of the density on a bond between two like atoms of a non-metal or metalloid to those atoms.", "Electrons between the atoms, as in an electride, count as an atom's unless the density has a maximum there.", "The values leave out spin–orbit coupling.", "The remaining notes are on the crystal's structure and ground state.", "The ground state's two gaps alone don't show whether spin–orbit coupling has inverted the bands."], "caution": "The crystal's structure or ground state is in some doubt; see the notes after the results.", "structure": {"cell": {"a": 5.829, "c": 11.639}, "sites": [["Hg", "4d", 0, 0.5, 0.25], ["Au", "2a", 0, 0, 0], ["In", "2b", 0, 0, 0.5], ["S", "8i", 0.2491, 0.2491, 0.3803]], "relaxed_in": "r²SCAN+rVV10", "starting_structure": "a calculated one from the Alexandria database"}, "values": {"mean_charges_e": {"Hg": 0.58, "Au": 0.19, "In": 1.32, "S": -0.67}, "mean_basin_volumes_Å3": {"Hg": 24.9, "Au": 25.8, "In": 19.2, "S": 25.8}}, "ground_state": {"method": "r²SCAN+rVV10", "program": "our DFT code", "energy_above_hull_meV_per_atom": 106, "magnetic_order": "none"}, "notes_on_the_results": {"notes": ["The remaining notes are on the crystal's structure and ground state.", "The ground state's bands, in r²SCAN+rVV10, touch or overlap only slightly, and that functional can close a real gap."]}, "run_times": {"this_property": ["Our DFT code, r²SCAN+rVV10 single point with Bader charges (8 atoms, 200 k-points): 12 s on 4 vCPUs (AMD EPYC)."]}}